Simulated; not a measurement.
{"formula": "C5H9Br4FeN2", "space_group": "P2_1", "property": "spontaneous polarisation and its reversal", "method": {"name": "r²SCAN+rVV10, with a search for a non-polar structure from which the Berry phase could be followed, at 0 K", "program": "The DFT code, with our own scripts for that search", "known_error": "The error of these figures isn't known, since our tests against measurement counted no such run."}, "notes": ["Of six far references that were found, DFT was given only the nearest two.", "References were sought only in the cell of the crystal's magnetic order. An antipolar order that needs a larger cell wasn't tried, and could lie far lower, even below the crystal.", "The search can miss a real ferroelectric, as in our tests it did NaNO₂, which reverses by turning its groups.", "The remaining notes are on the crystal's structure and ground state.", "Without a U, the gap in r²SCAN+rVV10 of a compound with moments on an open d shell can be several times too narrow.", "r²SCAN+rVV10 can choose the wrong magnetic order, or give one to a crystal that really has none."], "caution": "Some of these results are doubtful; see the notes after them.", "structure": {"cell": {"a": 6.684, "b": 14.039, "c": 6.483, "beta": 90.06}, "sites": [["N", "2a", 0.0877, 0, 0.46], ["N", "2a", 0.1228, 0.4002, 0.4088], ["H", "2a", 0.0998, 0.0672, 0.1742], ["H", "2a", 0.0264, 0.8753, 0.8787], ["H", "2a", 0.1754, 0.1381, 0.3875], ["H", "2a", 0.2758, 0.2954, 0.248], ["H", "2a", 0.1743, 0.459, 0.7108], ["H", "2a", 0.2952, 0.0057, 0.713], ["H", "2a", 0.336, 0.0464, 0.2927], ["H", "2a", 0.43, 0.386, 0.3522], ["H", "2a", 0.3243, 0.2986, 0.5189], ["Fe", "2a", 0.2385, 0.7069, 0.2294], ["C", "2a", 0.0263, 0.9129, 0.7341], ["C", "2a", 0.0832, 0.4536, 0.5739], ["C", "2a", 0.1814, 0.0673, 0.3194], ["C", "2a", 0.159, 0.9757, 0.6518], ["C", "2a", 0.3, 0.3412, 0.381], ["Br", "2a", 0.1032, 0.2188, 0.8523], ["Br", "2a", 0.2772, 0.6945, 0.586], ["Br", "2a", 0.3988, 0.8462, 0.1173], ["Br", "2a", 0.3687, 0.5681, 0.0775]], "relaxed_in": "r²SCAN+rVV10", "starting_structure": "a measured one from the Crystallography Open Database"}, "values": {"spontaneous_polarisation_μC_per_cm2": null, "switching_barrier_upper_bound_meV_per_atom": null, "polar_well_depth_upper_bound_meV_per_atom": null, "ideal_switching_field_upper_bound_MV_per_cm": null}, "ground_state": {"method": "r²SCAN+rVV10", "program": "dft", "energy_above_hull_meV_per_atom": 167, "magnetic_order": "antiferromagnetic"}, "notes_on_the_results": {"notes": ["Those differ slightly, which adds to the error of any difference between the runs, and can by itself fail a check.", "This run failed a check, so its figures are only in these notes, as calculated, and aren't given as values. The non-polar structure that was found is so distant that, without a firm path to it, it says little of the polar well.", "No polarisation or barrier is given. The reference is a non-polar structure halfway to the reversed crystal, but a point on the way to it couldn't be calculated. Each atom is taken straight to a nearby place of its kind in the reversed copy, so routes on which a group turns far, and most on which layers slide, aren't tried.", "Relaxed with its symmetry held, the reference has space group P222_1, and came out 471 meV per atom above the crystal.", "With its own axes and origin, it has a = 7.053 Å, b = 7.209 Å and c = 13.991 Å, with N at 4e (0.0002, 0.1625, 0.029), H at 2a (0.2414, 0, 0), H at 2b (0.0568, 0.5, 0), H at 2c (0, 0.0658, 0.25), H at 4e (0.2344, 0.2997, 0.4148), H at 4e (0.2517, 0.2929, 0.005), H at 4e (0.256, 0.0382, 0.4252), Fe at 2d (0.5, 0.8276, 0.25), C at 2a (0.0885, 0, 0), C at 4e (0.1047, 0.3215, 0.0245), C at 4e (0.1799, 0.1661, 0.436), Br at 2c (0, 0.8681, 0.25), Br at 2d (0.5, 0.1534, 0.25) and Br at 4e (0.43, 0.3352, 0.6085).", "The reference lies so high that it says little of how firmly the crystal is polar, and no depth is given for the polar well.", "The search found only far references, which take a large shear, or a shift of over 1.2 Å for some atom or 0.56 Å as a root mean square. A real crystal may well not switch by so long a route.", "The remaining notes are on the crystal's structure and ground state.", "The crystal's relaxation moved far from the starting structure.", "Its volume ends 7% smaller than in the measured structure from which it began. The calculation leaves out thermal and zero-point expansion."]}, "run_times": {"this_property": ["The learned potential PET-OMat, screening of polarisation-switching paths (84 atoms, 6 paths): 7.1 min on 4 vCPUs (AMD EPYC).", "r²SCAN+rVV10 relaxation, unconverged (84 atoms, 8 k-points, spin-polarised, 30 steps): 61 min on 16 vCPUs (Intel Xeon).", "r²SCAN+rVV10 relaxation, 6 runs (84 atoms, spin-polarised): from 31 s (32 k-points, 2 steps) to 3.6 min (8 k-points, 26 steps) on 16 vCPUs, summing to 9.0 min.", "r²SCAN+rVV10 single point with band energies, 2 runs (84 atoms, 32 k-points, spin-polarised): 1.7 min (bands at 33 k-points) and 1.7 min (bands at 54 k-points) on 16 vCPUs (AMD EPYC).", "r²SCAN+rVV10 single point with Berry-phase polarisation, 5 runs (84 atoms, 16 k-points, spin-polarised): 47 s to 2.8 min each on 16 vCPUs, summing to 6.2 min.", "r²SCAN+rVV10 single point with Berry-phase polarisation (84 atoms, 16 k-points, spin-polarised): 7.1 min on 16 vCPUs (AMD EPYC).", "r²SCAN+rVV10 single point with Berry-phase polarisation, stopped by an error (84 atoms, 16 k-points, spin-polarised): 13 min on 16 vCPUs (Intel Xeon).", "r²SCAN+rVV10 single point with Berry-phase polarisation, with its SCF unconverged, 2 runs (84 atoms, 16 k-points, spin-polarised): 11 to 15 min each on 16 vCPUs.", "Together these used 34 vCPU-hours."]}}